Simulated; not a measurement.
{"formula": "FeSnSbO6", "space_group": "P-31c", "property": "magnetocrystalline anisotropy and orbital moments", "method": {"name": "r²SCAN with spin–orbit coupling, in the projected form, by second variation, without the spins' canting", "program": "dft", "known_error": "On insulators with first-row d³ or high-spin d⁵ ions in our tests, it missed the measured anisotropy by up to 0.35 meV per magnetic atom. On eight of those in the DFT code, second variation missed by up to 0.13 meV, which was half of that crystal's measured value, and gave the wrong sign for one with a tiny anisotropy. r²SCAN has no unique form for spins that can tilt. On 60 random magnets with small cells, in the DFT code but with older PAW data and coarser k-meshes, the spin–orbit part in its multicollinear form, which we trust less, differed from the projected form's by a median of 21%, and had the other sign for 6."}, "notes": ["In the calculated order, spins are opposed in all of the Fe–Fe pairs at 4.38 Å and in none at 5.19 Å. The real crystal's pattern can be another.", "The anisotropy is for 0 K, and includes the dipolar energy. We haven't tested the orbital moments against measurements.", "The remaining notes are on the crystal's structure and ground state.", "In our tests on oxides, the gap in r²SCAN with a U missed measured ones by 0.5 eV on average, and was about as often too wide as too narrow.", "r²SCAN+U can choose the wrong magnetic order, or give one to a crystal that really has none."], "caution": "Some of these results are doubtful; see the notes after them.", "values": {"anisotropy_constant_MJ_per_m3": -0.29, "anisotropy_energy_meV_per_magnetic_atom": -0.19, "easy_plane_at_right_angles_to": "c", "direction_is_clear_of_the_known_error": false, "orbital_moments_μB": {"spins along c": {"Fe": 0.014}, "spins along [1 −1 0]": {"Fe": 0.017}}}, "structure": {"cell": {"a": 5.193, "c": 8.752}, "sites": [["Fe", "2b", 0, 0, 0], ["Sn", "2c", "1/3", "2/3", 0.25], ["Sb", "2d", "2/3", "1/3", 0.25], ["O", "12i", 0.0108, 0.3428, 0.6274]], "relaxed_in": "r²SCAN+U (U = 2.5 eV on Fe)", "starting_structure": "a calculated one from the Alexandria database"}, "ground_state": {"method": "r²SCAN+U", "program": "dft", "energy_above_hull_meV_per_atom": 122, "magnetic_order": "antiferromagnetic"}, "notes_on_the_results": {"notes": ["Spin–orbit coupling is added to the collinear state by second variation. In r²SCAN the spin moments within atomic spheres are Fe ±4.02, O ±0.08 μB. This calculation leaves out the U, so its moments and gap differ from the ground state's. Without spin–orbit coupling, and on a rough k-mesh, the gap is about 2.0 eV.", "The spins come out lying in the plane at right angles to c. Along c they cost 0.188 meV per magnetic atom more, so K = −0.294 MJ/m³. In our tests on insulators semilocal functionals have missed by as much as this K, so which direction is easiest is in some doubt.", "In meV per magnetic atom, the energy along [1 −1 0] less that along c is made of −0.104 from spin–orbit coupling in second variation and −0.084 from the dipolar fields between the atoms (without a sample's shape). Half the change in each element's spin–orbit energy is Fe −0.075, Sn −0.002, Sb −0.005, O −0.020. That splits what two elements cause together equally between them, and would add up to the first part if second order were exact.", "Orbital moments are means over a site's atoms, projected on orthogonalised (Löwdin) atomic orbitals, in second variation, and positive where parallel to the atom's spin.", "The dipolar part is summed over the spin density of the run without spin–orbit coupling. It leaves out each atom's field on itself, taking an atom to be all the points that lie nearest to it. With touching spheres as the atoms, it would be −0.082 meV per magnetic atom, in place of −0.084.", "In its projected form, r²SCAN sees the spin density only along the direction that is being tested, so a tilt of the spins away from that direction has no exchange field. Symmetry lets the spins cant when they lie along some of these directions. The projected form leaves out the energy of that canting, which can exceed the whole anisotropy, and reverse its sign. Second variation in the multicollinear form, which includes canting but can also give an ion a false anisotropy, above all one of spin ½, would make the whole energy along [1 −1 0] less that along c −0.219 meV per magnetic atom, in place of −0.188.", "The finest k-mesh has 384 points, with a smearing of 0.05 eV. The directions are compared by their free energies at that smearing. The PAW data and the cutoff, of 594 eV, are the defaults of the DFT code.", "The remaining notes are on the crystal's structure and ground state.", "The crystal lies 122 meV per atom above another structure of this formula, one built by analogy with a form of CrSnSbO₆, in space group P4_2nm."]}, "run_times": {"this_property": ["r²SCAN single point (18 atoms, 48 k-points, spin-polarised): 11 s on 4 vCPUs (Intel Xeon).", "NumPy and SciPy, dipolar sum over the spin density: 12 s on 4 vCPUs (Intel Xeon).", "r²SCAN single point with force-theorem magnetic anisotropy, continued from the converged state, 2 runs (18 atoms, 48 k-points, 384-point k-mesh for the non-self-consistent bands, spin-polarised): 97 s to 2.3 min each on 4 vCPUs (Intel Xeon).", "Together these used 17 vCPU-minutes."]}}